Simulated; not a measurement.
{"formula": "HgCdO2", "space_group": "C2/m", "property": "point defect", "of": {"defect": "Li on Cd's site"}, "method": {"name": "HSE06 supercell at one k-point, with the atoms relaxed from where r²SCAN left them after a search in PBEsol, and corrected for its size, with r²SCAN's changes of energy in a larger supercell of 128 atoms", "program": "VASP 6.6.1, with our DFT code for the band gap and the permittivities, and pydefect 0.10.1 for the correction", "known_error": "Only two deep acceptors' levels were checked, which were 0.06 and 0.13 eV deeper than measured; those tests had no larger supercell and no relaxation in the hybrid."}, "notes": ["Charges from +3 to −1 were calculated, in a supercell of 64 atoms whose images lie 10.5 Å apart. There, at one mean-value k-point, away from Γ, VASP relaxed 27 defect structures with PBEsol, and then, with r²SCAN, the best at each charge that the defect held. A relaxation stops, often at its first step in the second functional, once it is predicted to gain under 4 meV more in the first or 8 meV in the second, and that gain is counted. One that runs out of steps may have up to 50 meV left. The size correction (after Kumagai and Oba) uses a static permittivity of 7.7 to 10.9 by axis.", "This Li has no valence electron left to give once the defect's charge is −1, so at +1 the further holes are on the host's atoms. Only the nearest neighbours are listed, so longer bonds may be left out.", "The remaining notes are on the crystal's structure and ground state.", "The gap of an oxide of Zn, Cd, In or tetravalent Sn in r²SCAN is often half the real one."], "caution": "Some of these results are doubtful; see the notes after them.", "structure": {"cell": {"a": 6.036, "b": 3.473, "c": 6.241, "beta": 99.71}, "sites": [["Hg", "2a", 0, 0, 0], ["Cd", "2d", 0, 0.5, 0.5], ["O", "4i", 0.1336, 0, 0.3123]], "relaxed_in": "r²SCAN", "starting_structure": "a calculated one from the Materials Project"}, "values": {"host_band_gap_eV": 1.99, "stable_charges": null, "transition_levels": [{"charges": "+1/-1", "above_valence_band_eV": null, "below_conduction_band_eV": null}]}, "ground_state": {"method": "r²SCAN", "program": "our DFT code", "energy_above_hull_meV_per_atom": 0, "magnetic_order": "none"}, "notes_on_the_results": {"notes": ["The perfect crystal gains by a distortion that a defect or a carrier set off in another calculation, so it is probably unstable at 0 K, and these numbers are for the undistorted form.", "VASP then relaxed the perfect cell and three of the defect's structures in HSE06, on the same lattice. The perfect cell's atoms moved by up to 0.01 Å, which gained 0.07 eV, and the defect's structures were given the same moves beforehand. The valence-band top is the perfect cell's highest level, moved by r²SCAN's step from its k-point to the true top. The gap of 1.99 eV is HSE06's by our DFT code on r²SCAN's structure, plus the 0.06 eV by which relaxing widened it at the cell's k-point. These values leave out spin–orbit coupling, which widens the ground state's gap by 0.04 eV.", "The study in r²SCAN has these doubts. At a charge of +1, but for the move of the valence-band top to HSE06's, holes are bound hardly more deeply than in the perfect crystal, if at all, and may lie on the host. So that charge isn't counted. Whether a charge more positive than −1 is stable isn't known, since that turns on an energy that this method can't give. The hybrid started only from its structures, so a level beside a charge of +1 isn't settled here either.", "With r²SCAN, VASP also relaxed the states that are stable or nearly so in a larger supercell, of 128 atoms whose images lie 13.9 Å apart, and corrected them likewise. That changed their energies by +0.04 eV at +1 and +0.02 eV at −1. HSE06 wasn't run in that cell, and its energies at those charges are given the same changes.", "As the Fermi level rises through the gap, the defect's charge seems to go from +1 to −1. (+1/−1) isn't settled, and came out 0.46 eV above the valence-band top and 1.53 eV below the conduction-band bottom. It takes more than one electron at once (negative U), and there the charge 0 lies 0.26 eV higher by a hydrogen-like estimate.", "Counting from the valence-band top, the study from r²SCAN's energies, in HSE06's gap of 1.93 eV on r²SCAN's structure, has (+1/−1) at 0.32 eV. Not all of that study's levels are settled.", "At a charge of −1, it has 6 O at 2.22 to 2.29 Å, where Cd had 6 O at 2.32 Å. At a charge of +1, it has 6 O at 2.01 to 2.42 Å, where Cd had 6 O at 2.32 Å, and lies 0.3 Å off the site, and 2 O atoms have moved 1.0 Å off their sites, and two O have formed a bond of 1.48 Å.", "The defect's own relaxation in HSE06 gained 0.04 eV at +2, 0.05 eV at +1 and 0.00 eV at −1."]}, "run_times": {"this_property": ["Our DFT code, r²SCAN single point (4 atoms, 147 k-points): 7 s on 4 vCPUs (AMD EPYC).", "Our DFT code, HSE06 single point (4 atoms, 256 k-points): 23 s on 16 vCPUs (AMD EPYC).", "Our DFT code, r²SCAN single point with band energies (4 atoms, 288 k-points, bands at 4 k-points): 6 s on 4 vCPUs (AMD EPYC).", "Our DFT code, r²SCAN DFPT Γ-point phonons, permittivity and Born charges with their ground state (4 atoms, 324 k-points, further k-points of its own for the field's response): 33 s on 16 vCPUs (Intel Xeon).", "pydefect, finite-size charge corrections, 33 runs: 2 to 3 s each on 4 vCPUs, summing to 82 s.", "Its runs, timed or not, include those on the perfect crystal, and the semilocal search for the defect's structures."]}}